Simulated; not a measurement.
{"formula": "NiPd3Ga", "space_group": "C2/m", "property": "magnetic ground state among collinear orders", "method": {"name": "r²SCAN", "program": "dft", "known_error": "On metals of V to Ni other than oxides and halides in our tests, it told rightly whether a magnet has a net moment or is an antiferromagnet in 82 of 96, made strong magnets' net moments 14% too large on average, and gave moments to 13 of 22 that have no magnetic order. Its competing phases and elements may have used any of our builds. Put on one zero, their energies agreed within 0.13 meV per atom in nine of ten, but about one magnetic run in fifty ended in another state."}, "notes": ["The moments are spins alone, and a site's is that within a sphere whose radius is about 0.4 of its atom's shortest bond.", "A label such as Pd1 counts that element's sites, in the structure's order.", "Moments that are too large can reverse the polarisation's sign, as they do in iron.", "In our tests r²SCAN made most magnetic metals' net moments too large, a few by over half. A weak moment can be several times too large, and even a large one may not be real."], "caution": "Some of these results are doubtful; see the notes after them.", "values": {"magnetic_order": "ferromagnetic", "kind_of_order_is_decided_in_this_method": false, "net_moment_μB_per_formula_unit": 1.12, "magnetisation_T": 0.19, "site_moments_μB": {"Ni": 1.0, "Pd1": 0.12, "Pd2": 0.04, "Pd3": 0.05}, "spin_polarisation_at_fermi_level_percent": -41, "list_of_orders": [{"order": "parallel spins", "energy_meV_per_magnetic_atom": 0}, {"order": "spins opposed in none of the Ni–Ni pairs at 2.42 Å, none at 5.49 Å, all at 7.05 Å and half at 7.47 Å", "energy_meV_per_magnetic_atom": 4.0}, {"order": "spins opposed in none of the Ni–Ni pairs at 2.42 Å, all at 5.49 Å, half at 7.05 Å and all at 7.47 Å", "energy_meV_per_magnetic_atom": 16.6}, {"order": "spins opposed in none of the Ni–Ni pairs at 2.42 Å, all at 5.49 Å, half at 7.05 Å and half at 7.47 Å", "energy_meV_per_magnetic_atom": 20}, {"order": "spins opposed in all of the Ni–Ni pairs at 2.42 Å, none at 5.49 Å, half at 7.05 Å and all at 7.47 Å", "energy_meV_per_magnetic_atom": 89}]}, "structure": {"cell": {"a": 14.655, "b": 2.818, "c": 6.932, "beta": 103.69}, "sites": [["Ni", "4i", 0.2157, 0, 0.3594], ["Pd", "4i", 0.1971, 0, 0.8441], ["Pd", "4i", 0.4021, 0, 0.9118], ["Pd", "4i", 0.4036, 0, 0.4928], ["Ga", "4i", 0.0189, 0, 0.7606]], "relaxed_in": "r²SCAN", "starting_structure": "a calculated one from the Alexandria database"}, "ground_state": {"method": "r²SCAN", "program": "dft", "energy_above_hull_meV_per_atom": 85}, "notes_on_the_results": {"notes": ["By their coarse meshes of k-points, the list's energies can be several meV off.", "The polarisation is averaged over about 0.1 eV, and is negative since it favours the minority spin.", "The magnetic order is undecided, since the lowest states are too close to rank with confidence. One of them has opposed spins and no net moment, and the values are for another.", "This is the lowest state found from 14 collinear starts. The list's distances and energies, per Ni, are from rougher runs with fewer k-points, on the structure relaxed from parallel spins. With the two compared states relaxed and with the full k-points, the best other state lies 1.4 meV per Ni higher. The list leaves out further states, from +46 up."]}}